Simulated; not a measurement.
{"formula": "BP", "space_group": "F-43m", "property": "a dopant's or impurity's charge states, levels and formation energy", "of": {"defect": "Gd on B's site"}, "series": ["Guests on B's site in BP (F-43m)", "Gd on B's site in different crystals"], "results": {"r²SCAN": {"method": {"name": "r²SCAN supercell at one k-point, searched from several starting structures in PBEsol, corrected for its size, and set against HSE06's band edges, with the energies of the states that are stable or nearly so from a larger supercell of 128 atoms at four k-points, with the 4f electrons of Gd held in the core, as many as Gd³⁺ has", "program": "VASP 6.6.1 for the supercells and the alignment of the band edges, and our DFT code for the host's permittivities, gap in HSE06 and competing phases, with our own scripts for the search, the relaxations and the size correction", "known_error": "As it's run here, against 16 measured levels of s and p elements on a site (12 in Si or Ge), this method was 0.09 eV off on average, or 7% of the gap (34% at worst), where guessing mid-gap is 31% off. That passed our mark. It gave no value for 2 more. The tests of the method as it's run here weren't blind: the calculation, and our rules for which values count, were refined after results on those cases had been seen, though nothing was fitted to them. Any level at which the 4f shell of Gd gains or loses an electron is missing, and so is any charge that needs one. Formation energies were checked only for 8 interstitial 3d metals in Si, and were 0.43 eV (16%) from measured ones on average, and mostly too low.", "formation_energies": "They are VASP's, all raised by 0.04 eV, which is our DFT code's difference from it on single points at a charge of 0, each with its own elements. That is because VASP's PAW files here are lighter."}, "values": {"host_band_gap_in_HSE06_eV": 1.96, "stable_charges": [1, 0], "transition_levels": [{"charges": "+1/0", "above_valence_band_eV": 0.5, "below_conduction_band_eV": 1.46}], "formation_energy_with_fermi_level_at_valence_band_top_eV": {"+2": 8.0, "+1": 7.88, "0": 8.38, "-1": 11.32}, "formation_energy_with_fermi_level_in_mid_gap_eV": 8.38, "growth_for_these_energies": {"favours_the_defect": "most", "chemical_potentials_from_elements_at_0_K_eV": {"Gd": -3.63, "B": -0.9}, "in_equilibrium_with": ["solid GdP from the Materials Project"]}, "unpaired_electrons_outside_4f_shells": {"+1": 1, "0": 0}, "capture_of_a_carrier": {"check_of_the_relaxation_energy": {"method": "r²SCAN in VASP, on its own structures, corrected for each cell's size", "in_the_first_supercell_at_one_k_point_eV": 0.14, "in_128_atoms_with_four_k_points_eV": 0.17}, "charge_before": 1, "captures": "electron", "zero_phonon_line_eV": 1.46, "relaxation_energy_eV": 0.14, "mean_phonon_energy_meV": 52, "huang_rhys_factor": 2.8, "classical_barrier_to_nonradiative_capture_eV": 3.01, "emission_peak_if_radiative_eV": 1.32, "emission_width_at_300_K_eV": 0.23}}, "bader_charges": {"method": "Bader's partition of r²SCAN's density in our DFT code, on VASP's structures and spins, in units of e. They are usually much smaller than formal charges.", "by_the_cell's_charge": {"+1": {"guest": 1.5, "atom_that_it_replaces": 0.67, "nearest_neighbours": [{"element": "B", "count": 4, "mean_charge": 0.49, "in_the_perfect_crystal": 0.67}, {"element": "P", "count": 4, "mean_charge": -0.85, "in_the_perfect_crystal": -0.67}]}, "0": {"guest": 1.49, "atom_that_it_replaces": 0.67, "nearest_neighbours": [{"element": "B", "count": 4, "mean_charge": 0.48, "in_the_perfect_crystal": 0.67}, {"element": "P", "count": 4, "mean_charge": -0.85, "in_the_perfect_crystal": -0.67}]}}}, "second_code": {"method": "Our DFT code repeated the stable states in r²SCAN as single points on VASP's structures and spins, with its own PAW files and its own energies of the elements. It then searched each for a lower electronic state, with the spin free and the atoms held. The structures, the band edges, any change in a larger supercell and any hydrogen-like estimate are taken from the first calculation, so those aren't checked.", "levels_above_valence_band": {"(+1/0)": {"VASP_eV": 0.5, "dft_eV": 0.49, "difference_as_percent_of_the_gap": -0.7}}, "formation_energy_from_the_elements_in_mid_gap": {"VASP_eV": 5.62, "dft_eV": 5.66, "difference_as_percent": 0.7}, "search_by_charge": {"+1": "It found no state more than 0.05 eV lower.", "0": "It found no state more than 0.05 eV lower."}}, "g0w0": {"method": "Our DFT code ran G₀W₀ from r²SCAN, without spin–orbit coupling, on the host's own cell, with a k-mesh of 5×5×5, and on the defect's closed shells, with the supercell's 54 sites and one k-point. A closed shell's quasiparticle gives the level with the atoms held, and our own code corrects that for the cell's size, taking its charge as a point. VASP's energy of the relaxation that follows is added where an electron leaves, and subtracted where one arrives. A level that takes several electrons at once is the mean of its steps. These levels weren't converged in the cell's size or checked against measurements, and a d or f level can depend strongly on the functional from which G₀W₀ starts.", "host's_gap_eV": 2.16, "levels": {"(+1/0)": {"r²SCAN's_level_as_percent_of_HSE06's_gap": 26, "G₀W₀'s_level_above_its_valence_band_eV": 0.48, "as_percent_of_its_gap": 22, "steps": [{"from_charge": 0, "to_charge": 1, "G₀W₀'s_level_with_the_atoms_held_eV": 0.8, "r²SCAN's_relaxation_energy_eV": 0.12, "change_in_a_larger_supercell_eV": -0.45}]}}}}, "HSE06": {"method": {"name": "HSE06 supercell at one k-point, with the atoms relaxed from where r²SCAN left them after a search in PBEsol, and corrected for its size, with r²SCAN's changes of energy in a larger supercell of 128 atoms at four k-points, with the 4f electrons of Gd held in the core, as many as Gd³⁺ has", "program": "Our DFT code, after the semilocal runs in VASP 6.6.1, with our own scripts for the search, the relaxations and the size correction", "known_error": "As it's run here, against 18 measured levels of s and p elements on a site (13 in Si or Ge), this method was 0.08 eV off on average, or 9% of the gap (36% at worst), and mostly too high, where guessing mid-gap is 32% off. That passed our mark. The tests of the method as it's run here weren't blind: the calculation, and our rules for which values count, were refined after results on those cases had been seen, though nothing was fitted to them. Any level at which the 4f shell of Gd gains or loses an electron is missing, and so is any charge that needs one."}, "values": {"host_band_gap_eV": 1.96, "stable_charges": [1, 0], "transition_levels": [{"charges": "+1/0", "above_valence_band_eV": 0.39, "below_conduction_band_eV": 1.57}], "capture_of_a_carrier": {"check_of_the_relaxation_energy": {"method": "r²SCAN in VASP, on its own structures, corrected for each cell's size", "in_the_first_supercell_at_one_k_point_eV": 0.14, "in_128_atoms_with_four_k_points_eV": 0.17}, "charge_before": 1, "captures": "electron", "zero_phonon_line_eV": 1.57, "relaxation_energy_eV": 0.14, "mean_phonon_energy_meV": 52, "huang_rhys_factor": 2.7, "classical_barrier_to_nonradiative_capture_eV": 3.66, "emission_peak_if_radiative_eV": 1.43, "emission_width_at_300_K_eV": 0.23}}}, "DD-RSH-CAM": {"method": {"name": "DD-RSH-CAM supercell at one k-point, with the atoms relaxed from where r²SCAN left them after a search in PBEsol, and corrected for its size, with r²SCAN's changes of energy in a larger supercell of 128 atoms at four k-points, with the 4f electrons of Gd held in the core, as many as Gd³⁺ has", "program": "Our DFT code, after the semilocal runs in VASP 6.6.1, with our own scripts for the search, the relaxations and the size correction", "known_error": "As it's run here, against 16 measured levels of s and p elements on a site (13 in Si or Ge), this method was 0.10 eV off on average, or 10% of the gap (42% at worst), and mostly too high, where guessing mid-gap is 31% off. That passed our mark. It gave no value for 2 more. The tests of the method as it's run here weren't blind: the calculation, and our rules for which values count, were refined after results on those cases had been seen, though nothing was fitted to them. Any level at which the 4f shell of Gd gains or loses an electron is missing, and so is any charge that needs one."}, "values": {"host_band_gap_eV": 1.95, "stable_charges": [1, 0], "transition_levels": [{"charges": "+1/0", "above_valence_band_eV": 0.39, "below_conduction_band_eV": 1.56}]}}}, "formation_energy_from_the_elements_in_mid_gap": {"about": "The guest comes from its element at 0 K, and any atom that it replaces returns to its own, so no compound limits their chemical potentials. The Fermi level is in the middle of HSE06's gap, and each method has its own lowest charge there. The elements have r²SCAN's structures and magnetic orders in each method, but for weak moments and moves worth under 0.05 eV, and any change that r²SCAN found in a larger supercell is added in each. Unless it's noted otherwise, the r²SCAN and rev-vdW-DF2 values are VASP's, shifted by our DFT code's difference from it on single points in r²SCAN. The HSE06 value comes from the same code and supercells as its levels, with no dispersion forces. The rev-vdW-DF2 value comes from single points in VASP on r²SCAN's structures and spins, at each charge within 0.5 eV of the lowest in r²SCAN. HSE06's and rev-vdW-DF2's formation energies haven't been checked against measurements. The 4f electrons of Gd are held in the core, in the metal too, which may move all these values alike by some tenths of an eV.", "r²SCAN": {"program": "VASP, shifted towards our DFT code", "charge": 0, "energy_eV": 5.66}, "HSE06": {"program": "our DFT code", "charge": 0, "energy_eV": 5.68, "by_charge_with_fermi_level_at_valence_band_top_eV": {"+1": 5.29, "0": 5.68}}, "rev-vdW-DF2": {"program": "VASP, shifted towards our DFT code", "charge": 0, "energy_eV": 5.45}, "agreement": {"on_the_sign": "they agree", "spread_eV": 0.23, "spread_as_percent_of_the_mean_size": 4}}, "explaining_quantities": {"about": "These are for the first supercell, and the charges that came out stable, except those whose energy is only an estimate. Each functional relaxes from the last one's structure, and stops once it's predicted to gain under 8 meV more (16 in r²SCAN, after its first step), so distances may be a few hundredths of an Å off its own minimum, or still the last one's. One k-point can split bonds that should be equal, by as much as 6% for a soft centre in a narrow gap, and so a splitting of that size doesn't show a real distortion. A guest's move off its site may be false too. Orbitals are Kohn–Sham ones at the supercell's one k-point, which misses the band edges, and count from that functional's own valence-band top with no correction for the cell's charge, so they aren't transition levels. The nearest atoms needn't all be bonded.", "host_band_edges_on_r²SCAN's_structure_with_the_mean_potentials_aligned": {"r²SCAN": {"valence_band_top_eV": 0.0, "conduction_band_bottom_eV": 1.44}, "HSE06": {"valence_band_top_eV": -0.38, "conduction_band_bottom_eV": 1.58}}, "host_static_permittivity_in_r²SCAN_principal_values": [8.8, 8.8, 8.8], "r²SCAN": {"moments_and_shares": "within VASP's atomic spheres", "nearest_atoms_of_the_replaced_atom_Å": {"P": [1.96, 1.96, 1.97, 1.97]}, "by_charge": {"+1": {"nearest_atoms_Å": {"P": [2.44, 2.45, 2.59, 2.61, 3.02, 3.03], "B": [2.76, 2.76, 2.78, 2.78]}, "guest_off_its_site_Å": 0.81, "largest_move_of_a_host_atom_Å": 0.83, "the_cell's_moment_μB": 1, "moment_on_the_guest_μB": 0.06, "highest_filled_orbital": {"eV": 0.34, "percent_on_the_guest": 12}, "lowest_empty_orbital": {"eV": 0.94, "percent_on_the_guest": 17}}, "0": {"nearest_atoms_Å": {"P": [2.48, 2.49, 2.6, 2.61, 3.03, 3.06], "B": [2.76, 2.77, 2.79, 2.79]}, "guest_off_its_site_Å": 0.81, "largest_move_of_a_host_atom_Å": 0.88, "the_cell's_moment_μB": 0, "highest_filled_orbital": {"eV": 0.61, "percent_on_the_guest": 13}, "lowest_empty_orbital": {"eV": 2.07, "percent_on_the_guest": 6}}}}, "HSE06": {"moments_and_shares": "Hirshfeld's and Voronoi's, in our DFT code", "nearest_atoms_of_the_replaced_atom_Å": {"P": [1.96, 1.96, 1.97, 1.97]}, "by_charge": {"+1": {"nearest_atoms_Å": {"P": [2.45, 2.46, 2.62, 2.62, 3.0, 3.01], "B": [2.76, 2.76, 2.77, 2.77]}, "guest_off_its_site_Å": 0.83, "largest_move_of_a_host_atom_Å": 0.85, "the_cell's_moment_μB": 1, "moment_on_the_guest_μB": 0.04, "highest_filled_orbital": {"eV": 0.43, "percent_on_the_guest": 4}, "lowest_empty_orbital": {"eV": 1.39, "percent_on_the_guest": 6}}, "0": {"nearest_atoms_Å": {"P": [2.49, 2.5, 2.61, 2.62, 3.03, 3.04], "B": [2.76, 2.77, 2.78, 2.78]}, "guest_off_its_site_Å": 0.83, "largest_move_of_a_host_atom_Å": 0.9, "the_cell's_moment_μB": 0, "highest_filled_orbital": {"eV": 0.67, "percent_on_the_guest": 4}, "lowest_empty_orbital": {"eV": 2.62, "percent_on_the_guest": 1}}}}, "DD-RSH-CAM": {"moments_and_shares": "Hirshfeld's and Voronoi's, in our DFT code", "nearest_atoms_of_the_replaced_atom_Å": {"P": [1.96, 1.96, 1.97, 1.97]}, "by_charge": {"+1": {"nearest_atoms_Å": {"P": [2.46, 2.47, 2.62, 2.62, 3.0, 3.01], "B": [2.75, 2.76, 2.76, 2.77]}, "guest_off_its_site_Å": 0.84, "largest_move_of_a_host_atom_Å": 0.86, "the_cell's_moment_μB": 1, "moment_on_the_guest_μB": 0.04, "highest_filled_orbital": {"eV": 0.39, "percent_on_the_guest": 4}, "lowest_empty_orbital": {"eV": 1.43, "percent_on_the_guest": 6}}, "0": {"nearest_atoms_Å": {"P": [2.5, 2.51, 2.61, 2.62, 3.02, 3.04], "B": [2.76, 2.76, 2.77, 2.78]}, "guest_off_its_site_Å": 0.83, "largest_move_of_a_host_atom_Å": 0.91, "the_cell's_moment_μB": 0, "highest_filled_orbital": {"eV": 0.61, "percent_on_the_guest": 4}, "lowest_empty_orbital": {"eV": 2.62, "percent_on_the_guest": 1}}}}}, "structure": {"host": {"relaxed_in": "r²SCAN", "relaxed_by": "our DFT code", "cell": {"a": 4.536}, "sites": [["B", "4a", 0, 0, 0], ["P", "4c", 0.25, 0.25, 0.25]], "starting_structure": "a measured one from the Crystallography Open Database"}, "defect_in_r²SCAN": {"supercell_vectors_Å": [[-6.804, 0.0, 6.804], [0.0, 6.804, 6.804], [-6.804, 6.804, 0.0]], "the_16_nearest_atoms_from_the_guest_by_charge_Å": {"+1": [["P", 1.67, 1.65, 0.68], ["P", -1.65, -1.68, 0.68], ["P", -1.16, 1.15, -2.01], ["P", 1.18, -1.18, -2.0], ["B", -2.32, -0.02, 1.5], ["B", 0.02, 2.32, 1.5], ["B", 2.34, -0.01, 1.49], ["B", 0.01, -2.35, 1.49], ["P", -1.11, 1.11, 2.58], ["P", 1.13, -1.14, 2.58], ["B", -2.25, 2.25, -0.83], ["B", 2.28, -2.29, -0.83], ["B", 2.32, 2.29, -0.95], ["B", -2.3, -2.32, -0.95], ["P", -1.11, 3.39, 0.3], ["P", -3.39, 1.11, 0.3]], "0": [["P", -1.65, -1.69, 0.74], ["P", 1.69, 1.66, 0.74], ["P", -1.16, 1.15, -2.02], ["P", 1.19, -1.18, -2.0], ["B", -2.31, 0.0, 1.51], ["B", 0.01, 2.32, 1.51], ["B", 2.35, -0.03, 1.5], ["B", 0.03, -2.35, 1.5], ["P", -1.11, 1.11, 2.59], ["P", 1.15, -1.15, 2.59], ["B", -2.25, 2.26, -0.83], ["B", 2.29, -2.29, -0.83], ["B", -2.28, -2.31, -0.93], ["B", 2.31, 2.28, -0.93], ["P", -3.39, 1.11, 0.3], ["P", -1.11, 3.39, 0.3]]}}}, "notes": {"on all the methods": ["Charges from +2 to −2 were calculated, in a supercell of 54 atoms whose images lie 9.6 Å apart. There, at one mean-value k-point, away from Γ, VASP relaxed 41 defect structures with PBEsol, and then, with r²SCAN, the best at each charge that the defect held. A relaxation stops, often at its first step in the second functional, once it is predicted to gain under 4 meV more in the first or 8 meV in the second (16 after its first step), and that gain is counted. One that runs out of steps may have up to 50 meV left. The size correction (after Kumagai and Oba) uses a static permittivity of 8.8. Of the structures in PBEsol, 20 began from random distortions, at charges of +2, +1 and 0. Where PBEsol left other forms near the best there, the lowest few were relaxed in r²SCAN too. Last, four in PBEsol began from the best structure of a nearby charge. That stage found no clearly lower state that is counted.", "The 4f electrons of Gd are held in the core, so any band edge, level or trapping that they would bring is left out.", "An electron that might trap itself beside it wasn't sought.", "At a charge of +2 and +1 the larger supercell changed the energy by far more than is usual, so the two cells may have relaxed to different structures, and the energies and levels there are less sure. The capture's numbers may then be far off, since its energy includes that change, and its relaxation is the first cell's.", "Only the nearest neighbours are listed, so longer bonds may be left out.", "Every value leaves out spin–orbit coupling, which in r²SCAN hardly changes the host's gap.", "The host was relaxed with its symmetry kept. On a coarser k-mesh that both codes took, VASP's gap with the supercell's PAW files differs from our DFT code's in HSE06 by −0.009 eV (−0.5%), and in DD-RSH-CAM by +0.012 eV (+0.6%).", "DD-RSH-CAM's share of exact exchange comes from the electronic permittivity in r²SCAN, and wasn't made self-consistent. Fitted to the screening in the random-phase approximation on r²SCAN's bands, its inverse range is 1.42 Å⁻¹.", "The search can still miss a lower structure. In 91 settled defects of a random sample, twelve further random starting structures at each charge that they held lowered the least energy at some Fermi level by over 0.1 eV in 11, in r²SCAN's first supercell. The median of those falls was 0.4 eV (17% of the gap), and the largest 1.9 eV. Counting unstable charges too, 27 of 424 states fell by over 0.1 eV. This record's values include no such further random structures.", "To scale any error here, 0.1 eV is 5.1% of this crystal's gap in HSE06. The tests and other runs of ours that the methods' notes cite mostly used earlier builds of the programs."], "on r²SCAN": ["Aligned by the mean electrostatic potential, HSE06's valence-band top lies 0.38 eV below r²SCAN's, and its conduction-band bottom 0.14 eV above r²SCAN's, whose gap is 1.44 eV with the supercell's settings. Unless it is said below, a deep level stays put while those edges move, so its depth changes by that edge's shift.", "With r²SCAN, VASP also relaxed the states that are stable or nearly so in a larger supercell, of 128 atoms whose images lie 12.8 Å apart, and corrected them likewise. That changed their energies by +1.18 eV at +2, +0.76 eV at +1 and +0.31 eV at 0. In that cell they and the perfect crystal were last relaxed with four k-points in place of one, which by itself changed their energies by up to 0.35 eV. The results include those changes, while the structures and the relaxation that follows a capture are the first cell's. Any other charge takes the change of the nearest one that was repeated. Counting from the valence-band top, the first cell alone gave (+2/+1) at 0.30 eV; (+1/0) at 0.95 eV. A still larger cell might move (+1/0) and the formation energy by up to as much again, either way.", "At a charge of 0, it has 4 P at 2.48 to 2.61 Å and 4 B at 2.76 to 2.79 Å, where B had 4 P at 1.96 Å, and lies 0.8 Å off the site, and 2 P atoms have moved 0.9 Å away from the defect's site, and two P have formed a bond of 2.48 Å. At a charge of +1, with one unpaired electron and 69% of the atoms' spin on two P, two B and one Gd, it has 4 P at 2.44 to 2.61 Å and 4 B at 2.77 Å, where B had 4 P at 1.96 Å, and lies 0.8 Å off the site, and 2 P atoms have moved 0.8 Å away from the defect's site, and two P have formed a bond of 2.48 Å.", "At a charge of +1 the defect can capture an electron from the conduction-band bottom, which frees 1.46 eV. The atoms then move, by 0.8 amu^½ Å in mass-weighted distance, and give 0.14 eV to phonons, so the emission peaks at 1.32 eV. By the forces that set off that motion, the phonons' mean energy is 52 meV, and so the Huang–Rhys factor is 2.8. That makes the band 0.20 eV wide at half its height in the cold, and 0.23 eV at 300 K. The two states' parabolas cross 3.0 eV up, which is the classical barrier to capture without light. Any error in HSE06's gap passes into these energies. Stiff modes rule the phonons' mean energy, so the Huang–Rhys factor is a lower bound. This isn't the light of a transition within Gd's own d or f shells, which wasn't calculated. In our tests of an earlier version of this method in GaN, emission peaks were 0.15 to 0.9 eV too low, or 4 to 26% of its gap.", "With the Fermi level at the valence-band top, the formation energy is 14.25 eV at a charge of −2. By these runs that charge is never stable, and in a larger cell the defect may not keep it.", "The supercell's shape and volume were held, and the strain around this Gd reaches its images, so the formation energies may be too high or too low.", "At a charge of −1, where it isn't stable, the last carriers may be the band's own, which only so small a cell holds near the defect.", "The chemical potentials rest on energies at 0 K in r²SCAN, by our DFT code, of the elements, the host and any competing phases, each relaxed within its symmetry and searched for lower magnetic states in small cells. Those phases were picked from lists of known and predicted crystals by earlier calculations and learned potentials' estimates, so one may have been missed. Unmeasured cells that seem to be only the host with a little of the guest weren't counted.", "The formation energy depends only on the difference between the two chemical potentials, and other pairs may give the same.", "In our DFT code's runs too the 4f electrons of Gd were held in the core, which can put a potential that is counted from the metal some tenths of an eV off."], "on HSE06": ["Our DFT code then relaxed the perfect cell and five of the defect's structures in HSE06, on the same lattice. The perfect cell's atoms hardly moved. The valence-band top is the perfect cell's highest level, moved by HSE06's step from its k-point to the true top, and the gap of 2.0 eV is HSE06's by our DFT code.", "At each structure's end our DFT code searched for a lower electronic state, with the net spin free. The atoms were held in that search, so it can miss a state that is lower only once they have moved. For the states that count it found none more than 0.03 eV lower.", "With r²SCAN, VASP also relaxed the states that are stable or nearly so in a larger supercell, of 128 atoms whose images lie 12.8 Å apart, and corrected them likewise. That changed their energies by +1.18 eV at +2, +0.76 eV at +1 and +0.31 eV at 0. In that cell they and the perfect crystal were last relaxed with four k-points in place of one, which by itself changed their energies by up to 0.35 eV. HSE06 wasn't run in that cell, and its energies at those charges are given the same changes. A still larger cell might move a level by up to as much again, either way. Any other charge takes the change of the nearest one that was repeated.", "As the Fermi level rises through the gap, the defect's charge goes from +1 to 0. (+1/0) lies 0.39 eV above the valence-band top and 1.57 eV below the conduction-band bottom. No negative state was found to be stable in the gap.", "Counting from the valence-band top, the study from r²SCAN's energies, in the same gap, has (+1/0) at 0.50 eV.", "At a charge of 0, it has 5 P at 2.49 to 3.03 Å and 4 B at 2.77 Å, where B had 4 P at 1.96 Å, and lies 0.8 Å off the site, and 2 P atoms have moved 0.9 Å away from the defect's site, and two P have formed a bond of 2.48 Å. At a charge of +1, with one unpaired electron and 54% of the atoms' spin on three P and two B, it has 4 P at 2.45 to 2.62 Å and 4 B at 2.76 Å, where B had 4 P at 1.96 Å, and lies 0.8 Å off the site, and 2 P atoms have moved 0.8 Å away from the defect's site, and two P have formed a bond of 2.47 Å.", "The defect's own relaxation in HSE06 gained 0.02 eV at +2, 0.01 eV at +1, 0.01 eV at 0, 0.01 eV at −1 and 0.01 eV at −2.", "At a charge of +1 the defect can capture an electron from the conduction-band bottom, which frees 1.57 eV. By the forces that set off that motion, the phonons' mean energy is 52 meV, and so the Huang–Rhys factor is 2.7. That makes the band 0.20 eV wide at half its height in the cold, and 0.23 eV at 300 K. The two states' parabolas cross 3.7 eV up, which is the classical barrier to capture without light. Any error in HSE06's gap passes into these energies. Stiff modes rule the phonons' mean energy, so the Huang–Rhys factor is a lower bound. This isn't the light of a transition within Gd's own d or f shells, which wasn't calculated. This hybrid's light, as it's calculated here, wasn't checked against measurement."], "on DD-RSH-CAM": ["Our DFT code then relaxed the perfect cell and five of the defect's structures in DD-RSH-CAM, on the same lattice. The perfect cell's atoms hardly moved. The valence-band top is the perfect cell's highest level, moved by DD-RSH-CAM's step from its k-point to the true top, and the gap of 2.0 eV is DD-RSH-CAM's by our DFT code. DD-RSH-CAM's share of exact exchange falls from 100% at short range to 11% at long range, which is the inverse of the crystal's electronic permittivity, and is half way between at 0.3 Å.", "At each structure's end our DFT code searched for a lower electronic state, with the net spin free. The atoms were held in that search, so it can miss a state that is lower only once they have moved. For the states that count it found none more than 0.03 eV lower.", "With r²SCAN, VASP also relaxed the states that are stable or nearly so in a larger supercell, of 128 atoms whose images lie 12.8 Å apart, and corrected them likewise. That changed their energies by +1.18 eV at +2, +0.76 eV at +1 and +0.31 eV at 0. In that cell they and the perfect crystal were last relaxed with four k-points in place of one, which by itself changed their energies by up to 0.35 eV. DD-RSH-CAM wasn't run in that cell, and its energies at those charges are given the same changes. A still larger cell might move a level by up to as much again, either way. Any other charge takes the change of the nearest one that was repeated.", "No negative state was found to be stable in the gap.", "Counting from the valence-band top, the study from r²SCAN's energies, in HSE06's gap of 2.0 eV, has (+1/0) at 0.50 eV. That puts (+1/0) 1.46 eV below HSE06's conduction-band bottom.", "At a charge of 0, it has 6 P at 2.50 to 3.04 Å and 4 B at 2.77 Å, where B had 4 P at 1.96 Å, and lies 0.8 Å off the site, and 2 P atoms have moved 0.9 Å away from the defect's site, and two P have formed a bond of 2.47 Å. At a charge of +1, with one unpaired electron and 52% of the atoms' spin on three P and two B, it has 5 P at 2.46 to 3.00 Å and 4 B at 2.76 Å, where B had 4 P at 1.96 Å, and lies 0.8 Å off the site, and 2 P atoms have moved 0.9 Å away from the defect's site, and two P have formed a bond of 2.46 Å.", "The defect's own relaxation in DD-RSH-CAM gained 0.02 eV at +2, 0.02 eV at +1, 0.01 eV at 0, 0.01 eV at −1 and 0.01 eV at −2.", "By the forces that set off that motion, the phonons' mean energy is 51 meV, and so the Huang–Rhys factor is 2.6. That makes the band 0.19 eV wide at half its height in the cold, and 0.22 eV at 300 K. The two states' parabolas cross 3.9 eV up, which is the classical barrier to capture without light. Any error in DD-RSH-CAM's gap passes into these energies. Stiff modes rule the phonons' mean energy, so the Huang–Rhys factor is a lower bound. This isn't the light of a transition within Gd's own d or f shells, which wasn't calculated. This hybrid's light, as it's calculated here, wasn't checked against measurement."]}, "run_times": ["HSE06 single point, with a search for lower states, in our DFT code, 2 runs (54 atoms): 80 to 96 s each on 8 vCPUs (Intel Xeon).", "HSE06 relaxation, with a search for lower states, in our DFT code, 6 runs (54 atoms): 42 to 748 s each on 8 vCPUs (AMD EPYC, Intel Xeon).", "HSE06 band edges of the host in our DFT code (2 atoms): 9 s on 16 vCPUs (Intel Xeon).", "DD-RSH-CAM single point, with a search for lower states, in our DFT code, 2 runs (54 atoms): 54 to 113 s each on 8 vCPUs (Intel Xeon).", "DD-RSH-CAM relaxation, with a search for lower states, in our DFT code, 6 runs (54 atoms): 48 to 450 s each on 8 vCPUs (AMD EPYC, Intel Xeon).", "DD-RSH-CAM band edges of the host in our DFT code (2 atoms): 11 s on 16 vCPUs (Intel Xeon).", "HSE06 single point of a reference in our DFT code, 2 runs (2 to 12 atoms): 19 to 65 s each on 8 vCPUs (AMD EPYC, Intel Xeon).", "r²SCAN single point, with a search for lower states, in our DFT code, 3 runs (54 atoms): 23 to 75 s each on 8 vCPUs (Intel Xeon).", "r²SCAN single point of a reference in our DFT code, 2 runs (2 to 12 atoms): 3 to 4 s each on 8 vCPUs (AMD EPYC).", "G₀W₀ of the host in our DFT code (2 atoms): 6 s on 16 vCPUs (AMD EPYC).", "G₀W₀ of a doped supercell in our DFT code (54 atoms): 23 s on 16 vCPUs (AMD EPYC)."]}